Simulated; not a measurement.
{"material": "amorphous W₆₇N₃₃", "nominal_atomic_percent": {"N": 33.0, "W": 67.0}, "how_its_cells_were_made": "The learned potential PET-MAD-S 1.6 cooled 6 melts of about 100 atoms (starting temperature 4100 to 4500 K) at 91 to 99 K/ps, with its pressure corrected to DFT's, to 45% of their starting temperature, and then to 300 K in a few ps. VASP, in r²SCAN at one k-point, without spin, then relaxed each glass's atoms and volume at 0 K. Springs keep nitrogen atoms from pairing while a cell is hot, so a real melt might lose that nitrogen as gas. So fast a quench leaves more disorder than a real glass has, and the composition may really crystallise or unmix.", "cell": "Number 4 of 6. One cell's values scatter about the glass's.", "atoms_in_the_cell": {"N": 34, "W": 69}, "structure": {"method": "A learned potential's quench, relaxed in r²SCAN by VASP.", "cubic_cell_side_angstrom": 11.102, "positions_angstrom": {"N": [[9.32, 3.72, 2.58], [6.85, 5.44, 8.11], [7.89, 1.59, 2.12], [0.75, 9.46, 5.07], [7.24, 3.02, 6.61], [8.69, 5.43, 10.42], [9.46, 4.31, 7.9], [0.14, 0.59, 1.11], [10.53, 1.55, 8.42], [9.36, 7.51, 8.64], [5.26, 5.11, 2.51], [2.48, 4.55, 10.93], [6.7, 7.7, 9.56], [9.0, 0.41, 4.42], [7.07, 2.02, 9.41], [4.09, 3.04, 9.06], [4.86, 5.83, 10.81], [8.23, 9.77, 2.66], [0.02, 9.2, 1.77], [9.74, 7.99, 4.28], [9.58, 9.91, 6.46], [10.62, 5.56, 5.62], [0.34, 3.11, 0.51], [3.08, 9.15, 7.83], [6.57, 4.16, 10.71], [1.15, 6.92, 7.11], [7.21, 8.78, 6.22], [2.02, 4.54, 8.02], [3.8, 4.44, 5.88], [8.01, 6.29, 5.83], [4.15, 6.61, 8.23], [4.48, 1.91, 4.03], [0.42, 8.44, 10.0], [6.08, 0.49, 7.27]], "W": [[6.15, 6.91, 2.31], [8.87, 1.15, 9.75], [6.07, 8.93, 0.04], [1.13, 1.27, 2.97], [5.26, 8.47, 8.22], [4.85, 0.61, 0.77], [7.19, 4.28, 3.14], [10.28, 10.66, 8.13], [1.34, 1.03, 7.54], [8.3, 6.6, 3.89], [7.77, 10.95, 0.91], [3.73, 0.16, 3.07], [2.05, 3.91, 3.33], [10.58, 7.32, 2.42], [10.72, 4.86, 3.76], [8.98, 5.31, 1.38], [3.82, 8.75, 1.58], [3.53, 5.69, 1.4], [10.49, 10.02, 10.99], [6.36, 1.21, 3.36], [2.11, 10.97, 0.77], [6.06, 7.4, 5.26], [2.45, 9.96, 5.95], [2.48, 2.77, 0.91], [3.17, 3.09, 7.23], [0.25, 3.48, 7.93], [2.93, 1.33, 5.25], [1.35, 5.66, 9.55], [3.17, 7.41, 6.54], [8.33, 8.28, 1.28], [1.51, 9.46, 3.14], [7.7, 10.35, 7.38], [3.92, 8.44, 4.19], [10.13, 7.02, 10.52], [0.61, 2.61, 5.29], [6.2, 0.16, 9.55], [10.02, 10.78, 2.58], [7.57, 1.27, 5.64], [10.39, 6.15, 7.59], [3.61, 7.07, 10.06], [3.8, 9.69, 10.16], [6.87, 6.2, 10.87], [7.66, 3.89, 9.02], [4.09, 11.04, 7.73], [5.59, 10.08, 5.56], [1.48, 7.89, 0.57], [0.83, 5.17, 1.12], [4.69, 3.18, 2.45], [2.0, 6.71, 3.4], [4.59, 3.83, 10.74], [4.24, 5.49, 4.27], [1.49, 9.89, 9.15], [0.37, 7.51, 5.24], [10.88, 0.04, 5.25], [8.28, 9.14, 9.64], [3.23, 1.35, 9.71], [8.5, 9.55, 4.78], [10.23, 4.1, 10.28], [9.4, 2.37, 4.01], [5.56, 3.22, 5.29], [5.64, 2.43, 7.81], [6.16, 9.63, 2.86], [6.88, 2.42, 0.57], [9.74, 2.06, 1.21], [0.47, 1.51, 10.23], [1.62, 5.16, 6.02], [8.57, 4.28, 5.79], [5.2, 5.55, 6.99], [7.6, 7.19, 7.61]]}}, "density": {"method": "The volume that VASP's r²SCAN gave after the learned potential's quench.", "known_error": "Against 31 measured amorphous metals it was 3% high on average, and its root-mean-square error in a change was 9%.", "g_per_cm3": 16.0}, "resistivity": {"method": "Calculated by the Kubo–Greenwood formula, in r²SCAN without spin, by our plane-wave PAW DFT code, at 500 eV on a shifted 3×3×3 mesh. The formula's delta function is broadened to a half-width of 0.1 eV at 1/e of its height. The conductivity is averaged over the axes. The structure is VASP's relaxed one, with no thermal motion, so the temperature enters only by the Fermi function. Spin–orbit coupling, localisation beyond the cell, and a real sample's impurities, voids and surfaces are left out.", "known_error": "It narrowly missed our bar on 93 measured amorphous metals with under 40% of Mn, Fe and Co. It was about 10% low on average, and the root-mean-square error of the logarithm was 26% (32% among films), against 53% for one constant. By a split made afterwards, the 71 that are based on transition metals give 21% against 28%, with 83% of clearly different pairs in the right order, where our bar is 85%. All ten that measure over 300 µΩ cm came out at 0.4 to 0.7 of that. Only one of the 93 held nitrogen, and none was a boride or phosphide of an early transition metal.", "at_300_k_microohm_cm": 207.0, "at_other_broadenings_microohm_cm": {"0.05 eV": 232.0, "0.2 eV": 203.0, "0.4 eV": 189.0}, "notes_on_the_results": {"cautions": ["The ten checked alloys that were calculated at over 200 µΩ cm came out at 0.5 to 1.4 of their measured values, and mostly too low."]}}, "density_of_states": {"method": "Our sums over the same levels, in r²SCAN without spin, by our plane-wave PAW DFT code, each broadened by exp(−x²/s²) with s = 0.15 eV, and counting both spins.", "known_error": "It wasn't checked against measurements. A measured Sommerfeld coefficient is larger than the bare one, by the electrons' coupling to vibrations and spins.", "at_the_fermi_level_per_ev_and_atom": 0.44}, "run_times": ["r²SCAN ground state and Kubo–Greenwood sums in our DFT code (103 atoms): 165 s on 16 vCPUs (AMD EPYC)."]}